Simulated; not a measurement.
{"formula": "Sr2Mo2O5N", "space_group": "Pmmm", "property": "a calculation that gave no result", "of": {"calculation": "magnetocrystalline anisotropy", "settings": {"functional": "r2SCAN", "self-consistent": false}}, "method": {"name": "magnetocrystalline anisotropy, for the crystal as relaxed in r²SCAN+U (U = 2.7 eV on Mo)", "program": "dft"}, "notes": ["The remaining notes are on the crystal's structure and ground state.", "r²SCAN+U can choose the wrong magnetic order, or give one to a crystal that really has none."], "caution": "The crystal's structure or ground state is in some doubt; see the notes after the results.", "structure": {"cell": {"a": 3.941, "b": 4.059, "c": 7.982}, "sites": [["Sr", "2q", 0, 0, 0.257], ["Mo", "1f", 0.5, 0.5, 0], ["Mo", "1h", 0.5, 0.5, 0.5], ["O", "1b", 0.5, 0, 0], ["O", "1d", 0.5, 0, 0.5], ["O", "1e", 0, 0.5, 0], ["O", "2t", 0.5, 0.5, 0.2482], ["N", "1g", 0, 0.5, 0.5]], "relaxed_in": "r²SCAN+U (U = 2.7 eV on Mo)", "starting_structure": "a calculated one from the Open Quantum Materials Database"}, "ground_state": {"method": "r²SCAN+U", "program": "dft", "energy_above_hull_meV_per_atom": 60, "magnetic_order": "antiferromagnetic"}, "notes_on_the_results": {"notes": ["The anisotropy is not settled, since the spins' response to spin–orbit coupling could not be solved.", "The remaining notes are on the crystal's structure and ground state.", "Another structure of this formula, one from OQMD in space group P4/mmm, lies 52 meV per atom below the crystal.", "The crystal comes out as a metal with its U, which suits insulators: a U favours moments, and an order of charges or orbitals that would open a gap can be missed."]}, "run_times": {"this_calculation": ["r²SCAN single point with force-theorem magnetic anisotropy, stopped by an error (20 atoms, 250 k-points, spin-polarised): 5.5 min on 16 vCPUs (Intel Xeon)."]}}